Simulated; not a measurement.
{"formula": "CsCuUS3", "space_group": "Cmcm", "property": "electric field gradients and quadrupole couplings", "method": {"name": "r²SCAN+rVV10", "program": "dft", "known_error": "In our tests on 74 crystals, none a known magnet or with a U, 83 quadrupole couplings lay typically 10% from the measured ones, but small ones can be far off, and in four salts with nearly degenerate d orbitals Fe's Mössbauer splittings were mostly 1.6 to 3 times too large."}, "notes": ["The gradients are for atoms at rest. Vzz is the tensor's principal value of largest size. A coupling is the size of eQVzz/h, for the isotope's tabulated quadrupole moment Q (Stone, IAEA, INDC(NDS)-0833, 2021). A site's number counts its element's sites in the structure's order.", "Spin–orbit coupling is left out, which can move the gradients at and beside U. In our tests it moved some heavy elements' by next to nothing, and Bi's in Bi₂Se₃ by over half.", "The gradients are those of the magnetic state, whose order, uneven filling of the orbitals or slight distortion can give a site a gradient or an asymmetry that the structure's symmetry forbids. Where it makes a site's atoms differ, the largest is given. An NQR line leaves out the hyperfine field of that order, which would split it.", "The remaining notes are on the crystal's structure and ground state.", "A partly filled 5f shell has several states in r²SCAN, and a calculation can end in one that is up to 0.1 eV per atom above the lowest, with another gap and another ranking of the magnetic orders.", "The ground state's moments on uranium are the spins alone, without the orbital moments that spin–orbit coupling brings. The real moments on uranium, and their order, may be quite different, or they may vanish.", "r²SCAN puts the filled 5f levels of uranium too high and the empty ones too low, so the real gap may be much wider than r²SCAN's.", "r²SCAN+rVV10 can choose the wrong magnetic order, or give one to a crystal that really has none."], "caution": "The crystal's structure or ground state is in some doubt; see the notes after the results.", "values": {"sites": {"Cs": {"Vzz_1e21_V_per_m2": 7.18, "asymmetry": 0.73, "isotope": "133Cs", "quadrupole_coupling_size_MHz": 0.596, "highest_NQR_line_MHz": 0.12}, "Cu": {"Vzz_1e21_V_per_m2": 0.78, "asymmetry": 0.19, "Vzz_axis": "along b", "isotope": "63Cu", "quadrupole_coupling_size_MHz": 4.13, "highest_NQR_line_MHz": 2.08}, "U": {"Vzz_1e21_V_per_m2": null}, "S1": {"Vzz_1e21_V_per_m2": 5.39, "asymmetry": 0.59, "isotope": "33S", "quadrupole_coupling_size_MHz": 9.04, "highest_NQR_line_MHz": 4.77}, "S2": {"Vzz_1e21_V_per_m2": 5.31, "asymmetry": 0.07, "isotope": "33S", "quadrupole_coupling_size_MHz": 8.9, "highest_NQR_line_MHz": 4.45}}}, "structure": {"cell": {"a": 3.979, "b": 15.177, "c": 10.36}, "sites": [["Cs", "4c", 0, 0.2606, 0.25], ["Cu", "4c", 0, 0.5364, 0.25], ["U", "4a", 0, 0, 0], ["S", "4c", 0, 0.9495, 0.25], ["S", "8f", 0, 0.3843, 0.5613]], "relaxed_in": "r²SCAN+rVV10", "starting_structure": "a measured one from the Crystallography Open Database"}, "ground_state": {"method": "r²SCAN+rVV10", "program": "dft", "energy_above_hull_meV_per_atom": 0, "magnetic_order": "ferromagnetic", "kind_of_order_is_decided_in_this_method": false}, "notes_on_the_results": {"notes": ["In 10²¹ V/m², Vzz comes out as −12.3 (asymmetry 0.19) at U. That isn't given as a value, since the f shell may be partly filled, and this calculation can't be relied on for which of its orbitals are filled.", "By Löwdin's projections, Cu's d orbitals hold 9.72 electrons, and dxy + dx²−y² − (dxz + dyz)/2 − dz² is −0.03, with z along the axis of Vzz. These counts move charge from anions to cations, so they compare only between sites with like neighbours, and to about 0.03 electron. A positive imbalance makes Vzz more positive, but uneven p orbitals, which aren't counted, often outweigh it.", "The remaining notes are on the crystal's structure and ground state.", "The magnetic order is undecided, since the states that were compared may fill their orbitals differently."]}, "run_times": {"this_property": ["r²SCAN+rVV10 single point with electric field gradients (12 atoms, 375 k-points, spin-polarised): 7.0 min on 16 vCPUs (AMD EPYC).", "r²SCAN+rVV10 single point (12 atoms, 375 k-points, spin-polarised): 4.8 min on 16 vCPUs (AMD EPYC).", "Together these used 3.1 vCPU-hours."]}}